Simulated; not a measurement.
{"formula": "CuIrS4", "space_group": "P2_1/c", "property": "band gap", "method": {"name": "HSE06, without phonons or spin–orbit coupling, but for the values that name the coupling", "program": "dft", "known_error": "In our tests HSE06 closed several narrow gaps, of up to 0.3 eV, and an optical one of 0.75 eV. A zero can also be false where the real crystal has a lower symmetry."}, "notes": ["The calculation keeps the crystal's symmetry, so it could miss a gap that needs orbitals or charges to order, or atoms to pair.", "The remaining notes are on the crystal's structure and ground state.", "r²SCAN puts Cu's and Ag's filled d levels too high, so such a compound's gap is typically 0.6 to 1.1 eV too narrow, and can close."], "values": {"band_gap_eV": 0.0, "band_gap_with_spin_orbit_eV": 0.0}, "structure": {"cell": {"a": 5.797, "b": 5.716, "c": 5.707, "beta": 91}, "sites": [["Cu", "2a", 0, 0, 0], ["Ir", "2d", 0.5, 0, 0.5], ["S", "4e", 0.1094, 0.1009, 0.3954], ["S", "4e", 0.397, 0.6158, 0.3833]], "relaxed_in": "r²SCAN", "starting_structure": "a calculated one from the Alexandria database"}, "ground_state": {"method": "r²SCAN", "program": "dft", "energy_above_hull_meV_per_atom": 55, "band_gap_eV": 0.0, "band_gap_with_spin_orbit_eV": 0.0, "magnetic_order": "none"}, "notes_on_the_results": {"notes": ["The bands touch, cross or nearly do, so any gap is under 0.05 eV.", "The band edges aren't followed once the gap has closed, so how far the bands overlap or have crossed is unknown.", "When HSE06 is made self-consistent with spin–orbit coupling, any gap is still under 0.05 eV."]}, "run_times": {"this_property": ["HSE06 single point with band energies, 4 runs (12 atoms, 90 k-points): from 23 s (bands at 15 k-points) to 29 s (bands at 14 k-points) on 16 vCPUs (AMD EPYC), summing to 1.8 min.", "HSE06 single point (12 atoms, 90 k-points): 20 s on 16 vCPUs (AMD EPYC).", "HSE06+SOC single point with band energies, 3 runs (12 atoms, 90 k-points): from 2.4 min (bands at 4 k-points) to 2.9 min (bands at 14 k-points) on 32 vCPUs (AMD EPYC), summing to 7.8 min.", "Together these used 4.7 vCPU-hours."]}}